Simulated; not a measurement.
{"formula": "CaZrMn4Si4", "space_group": "P4/mmm", "property": "plasma frequency and Fermi velocity", "method": {"name": "r²SCAN", "program": "The DFT code and BoltzTraP2 26.3.1", "known_error": "In our tests on 28 metals, its plasma frequencies missed the measured ones by 13% in the median and were mostly too high, most of all in the magnets Fe and FeSn, at 1.7 and 2.6 times the measured."}, "notes": ["BoltzTraP2 interpolated the bands from 140 irreducible k-points. The sums over the Fermi surface are at 300 K, without spin–orbit coupling. The plasma frequency is Drude's, unscreened. All electrons are taken to have one mean free path λ, which isn't calculated. Correlations that make electrons heavier are left out.", "These are the figures of the magnetic order that is given, and can change much with that order.", "The remaining notes are on the crystal's structure and ground state.", "r²SCAN can give a metal moments that are too large, or that the real one lacks, and can choose the wrong order."], "structure": {"cell": {"a": 3.817, "c": 10.493}, "sites": [["Ca", "1a", 0, 0, 0], ["Zr", "1d", 0.5, 0.5, 0.5], ["Mn", "4i", 0, 0.5, 0.2565], ["Si", "2g", 0, 0, 0.3884], ["Si", "2h", 0.5, 0.5, 0.1212]], "relaxed_in": "r²SCAN", "starting_structure": "a calculated one, made by putting other elements into a structure from the Materials Project or the Crystallography Open Database and relaxing it with the learned potential PET-OMat"}, "values": {"plasma_frequency_eV": 2.86, "rms_fermi_velocity_1e5_m_per_s": 3.68, "resistivity_times_mean_free_path_1e-16_ohm_m2": 22.8, "lowest_plasma_frequency_eV": 2.78, "highest_plasma_frequency_eV": 3.01, "resistivity_times_mean_free_path_along_best_axis_1e-16_ohm_m2": 22.7, "resistivity_times_mean_free_path_along_worst_axis_1e-16_ohm_m2": 22.8}, "ground_state": {"method": "r²SCAN", "program": "dft", "energy_above_hull_meV_per_atom": 44, "magnetic_order": "antiferromagnetic"}, "notes_on_the_results": {"notes": ["The plasma frequency is 2.78 eV in the ab plane and 3.01 along c, with a root mean square of 2.86. On their own k-mesh, these sums have 0.35 states per eV and atom at the Fermi level.", "The resistivity times λ is 22.8 × 10⁻¹⁶ Ω m² in the ab plane and 22.7 along c, with a harmonic mean of 22.8."]}, "run_times": {"this_property": ["r²SCAN single point with band energies, 3 runs (10 atoms, 588 k-points, spin-polarised): from 18 s (bands at 56 k-points) to 32 s (bands at 320 k-points) on 16 vCPUs (AMD EPYC), summing to 74 s.", "BoltzTraP2, band interpolation and Boltzmann transport, 2 runs (10 atoms, 8 bands): 2 s (56 irreducible k-points) and 2 s (140 irreducible k-points) on 4 vCPUs (AMD EPYC).", "Together these used 20 vCPU-minutes."]}}